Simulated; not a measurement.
{"series": "Nb on Hf in HfS₂", "what_changes": "the dopant's concentration, and with it the shape of its ordered array", "about": "These values are gathered from the members' own records, and the series may have further members that aren't given here. A pair of members is compared in the methods that have both. The methods disagree on it if two put it in opposite orders, each by more than any stated margin, and it's otherwise too close to tell if one is within that margin. Signs are counted likewise. A percentage is null where the mean size is within the margin. Agreement between methods doesn't show that they're right.", "quantities": [{"quantity": "free electrons for each dopant, with holes negative", "methods_and_checks": ["Plane-wave PAW calculations in VASP 6.6.1 (our patched build) of ordered supercells with the undoped lattice, on r²SCAN's structures (with rVV10 in a layered host), with no spin–orbit coupling. Our own script unfolds their bands onto the host's."], "members": [{"member": "2.08% of the Hf sites (3.1×10²⁰ cm⁻³)", "note": "It lowers its site's symmetry to the point group 2/m. Another site or form lies close, and the other methods might prefer it. In r²SCAN, TASK and LAK it has a moment. In r²SCAN, TASK and LAK other states lie between the host's edges, so the cell's own gap is narrower.", "r²SCAN": 0.0, "TASK": 0.0, "LAK": 0.0}, {"member": "4.17% of the Hf sites (6.2×10²⁰ cm⁻³)", "note": "It lowers its site's symmetry to the point group 2/m. Another site or form lies close, and the other methods might prefer it. In r²SCAN, TASK and LAK it has a moment. In r²SCAN, TASK and LAK a band edge isn't well defined.", "r²SCAN": 0.0, "TASK": 0.0, "LAK": 0.0}, {"member": "11.1% of the Hf sites (1.7×10²¹ cm⁻³)", "note": "In HSE06, r²SCAN, TASK and LAK it has a moment. In HSE06, r²SCAN, TASK and LAK its carriers are neither clearly free nor clearly bound. In HSE06, r²SCAN, TASK and LAK a band edge isn't well defined."}], "agreement": {"margin": 0.15, "all methods": {"on_each_member's_sign": {"agree": 0, "disagree": 0, "too_close_to_tell": 2}, "on_each_pair's_order": {"agree": 0, "disagree": 0, "too_close_to_tell": 1}}, "TASK against r²SCAN": {"on_each_member's_sign": {"agree": 0, "disagree": 0, "too_close_to_tell": 2}, "on_each_pair's_order": {"agree": 0, "disagree": 0, "too_close_to_tell": 1}, "mean_difference": 0.0, "mean_absolute_difference_as_percent_of_the_mean_size": null, "mean_absolute_difference_in_changes_between_members_as_percent_of_their_mean_size": null}, "LAK against r²SCAN": {"on_each_member's_sign": {"agree": 0, "disagree": 0, "too_close_to_tell": 2}, "on_each_pair's_order": {"agree": 0, "disagree": 0, "too_close_to_tell": 1}, "mean_difference": 0.0, "mean_absolute_difference_as_percent_of_the_mean_size": null, "mean_absolute_difference_in_changes_between_members_as_percent_of_their_mean_size": null}}}, {"quantity": "the gap between the cell's own filled and empty bands, at the undoped lattice, in eV", "methods_and_checks": ["Plane-wave PAW calculations in VASP 6.6.1 (our patched build) of ordered supercells with the undoped lattice, on r²SCAN's structures (with rVV10 in a layered host), with no spin–orbit coupling. Our own script unfolds their bands onto the host's. It's over the k-points that were run, and counts the dopant's own bands. It's negative where they overlap, and isn't given where the carriers are clearly free or a band is partly filled."], "members": [{"member": "2.08% of the Hf sites (3.1×10²⁰ cm⁻³)", "note": "It lowers its site's symmetry to the point group 2/m. Another site or form lies close, and the other methods might prefer it. In r²SCAN, TASK and LAK it has a moment. In r²SCAN, TASK and LAK other states lie between the host's edges, so the cell's own gap is narrower.", "r²SCAN": 0.274, "TASK": 0.389, "LAK": 0.494}, {"member": "4.17% of the Hf sites (6.2×10²⁰ cm⁻³)", "note": "It lowers its site's symmetry to the point group 2/m. Another site or form lies close, and the other methods might prefer it. In r²SCAN, TASK and LAK it has a moment. In r²SCAN, TASK and LAK a band edge isn't well defined.", "r²SCAN": 0.306, "TASK": 0.43, "LAK": 0.528}, {"member": "11.1% of the Hf sites (1.7×10²¹ cm⁻³)", "note": "In HSE06, r²SCAN, TASK and LAK it has a moment. In HSE06, r²SCAN, TASK and LAK its carriers are neither clearly free nor clearly bound. In HSE06, r²SCAN, TASK and LAK a band edge isn't well defined."}], "agreement": {"margin": 0.01, "all methods": {"on_each_member's_sign": {"agree": 2, "disagree": 0}, "on_each_pair's_order": {"agree": 1, "disagree": 0}}, "TASK against r²SCAN": {"on_each_member's_sign": {"agree": 2, "disagree": 0}, "on_each_pair's_order": {"agree": 1, "disagree": 0}, "mean_difference": 0.119, "mean_absolute_difference_as_percent_of_the_mean_size": 41.2, "mean_absolute_difference_in_changes_between_members_as_percent_of_their_mean_size": 28.1}, "LAK against r²SCAN": {"on_each_member's_sign": {"agree": 2, "disagree": 0}, "on_each_pair's_order": {"agree": 1, "disagree": 0}, "mean_difference": 0.221, "mean_absolute_difference_as_percent_of_the_mean_size": 76.2, "mean_absolute_difference_in_changes_between_members_as_percent_of_their_mean_size": 6.3}}}, {"quantity": "the lattice's mean linear strain over the dopants' density, in Å³", "methods_and_checks": [{"for": ["2.08% of the Hf sites (3.1×10²⁰ cm⁻³)", "4.17% of the Hf sites (6.2×10²⁰ cm⁻³)"], "about": "r²SCAN+rVV10 in VASP 6.6.1 (our patched build): the stress of an ordered supercell, relaxed at the undoped lattice, over the host's stiffness. Against measured lattices, for 17 dopants in Si, Ge, diamond, GaAs, GaSb and two oxides, the median error in the strain over the dopants' density was 0.25 Å³, or 9%, with every sign right, which passed our check. In those oxides, Nb's in SrTiO₃ was 1% too large, and Sn's in In₂O₃ 37% too small. It has no layered host."}, {"for": ["11.1% of the Hf sites (1.7×10²¹ cm⁻³)"], "about": "r²SCAN+rVV10 in VASP 6.6.1 (our patched build): the stress of an ordered supercell, relaxed at the undoped lattice, over the host's stiffness. Against measured lattices, for 17 dopants in Si, Ge, diamond, GaAs, GaSb and two oxides, the median error in the strain over the dopants' density was 0.25 Å³, or 9%, with every sign right, which passed our check. In those oxides, Nb's in SrTiO₃ was 1% too large, and Sn's in In₂O₃ 37% too small. It has no layered host. "}], "members": [{"member": "2.08% of the Hf sites (3.1×10²⁰ cm⁻³)", "note": "It lowers its site's symmetry to the point group 2/m. Another site or form lies close, and the other methods might prefer it. In r²SCAN, TASK and LAK it has a moment. In r²SCAN, TASK and LAK other states lie between the host's edges, so the cell's own gap is narrower.", "r²SCAN+rVV10": -1.94}, {"member": "4.17% of the Hf sites (6.2×10²⁰ cm⁻³)", "note": "It lowers its site's symmetry to the point group 2/m. Another site or form lies close, and the other methods might prefer it. In r²SCAN, TASK and LAK it has a moment. In r²SCAN, TASK and LAK a band edge isn't well defined.", "r²SCAN+rVV10": -1.97}, {"member": "11.1% of the Hf sites (1.7×10²¹ cm⁻³)", "note": "In HSE06, r²SCAN, TASK and LAK it has a moment. In HSE06, r²SCAN, TASK and LAK its carriers are neither clearly free nor clearly bound. In HSE06, r²SCAN, TASK and LAK a band edge isn't well defined.", "r²SCAN+rVV10": -2.3}]}, {"quantity": "the strain across c over the dopants' density, in Å³", "methods_and_checks": [{"for": ["2.08% of the Hf sites (3.1×10²⁰ cm⁻³)", "4.17% of the Hf sites (6.2×10²⁰ cm⁻³)"], "about": "r²SCAN+rVV10 in VASP 6.6.1 (our patched build): the stress of an ordered supercell, relaxed at the undoped lattice, over the host's stiffness. Against measured lattices, for 17 dopants in Si, Ge, diamond, GaAs, GaSb and two oxides, the median error in the strain over the dopants' density was 0.25 Å³, or 9%, with every sign right, which passed our check. In those oxides, Nb's in SrTiO₃ was 1% too large, and Sn's in In₂O₃ 37% too small. It has no layered host."}, {"for": ["11.1% of the Hf sites (1.7×10²¹ cm⁻³)"], "about": "r²SCAN+rVV10 in VASP 6.6.1 (our patched build): the stress of an ordered supercell, relaxed at the undoped lattice, over the host's stiffness. Against measured lattices, for 17 dopants in Si, Ge, diamond, GaAs, GaSb and two oxides, the median error in the strain over the dopants' density was 0.25 Å³, or 9%, with every sign right, which passed our check. In those oxides, Nb's in SrTiO₃ was 1% too large, and Sn's in In₂O₃ 37% too small. It has no layered host. "}], "members": [{"member": "2.08% of the Hf sites (3.1×10²⁰ cm⁻³)", "note": "It lowers its site's symmetry to the point group 2/m. Another site or form lies close, and the other methods might prefer it. In r²SCAN, TASK and LAK it has a moment. In r²SCAN, TASK and LAK other states lie between the host's edges, so the cell's own gap is narrower.", "r²SCAN+rVV10": -2.81}, {"member": "4.17% of the Hf sites (6.2×10²⁰ cm⁻³)", "note": "It lowers its site's symmetry to the point group 2/m. Another site or form lies close, and the other methods might prefer it. In r²SCAN, TASK and LAK it has a moment. In r²SCAN, TASK and LAK a band edge isn't well defined.", "r²SCAN+rVV10": -2.9}, {"member": "11.1% of the Hf sites (1.7×10²¹ cm⁻³)", "note": "In HSE06, r²SCAN, TASK and LAK it has a moment. In HSE06, r²SCAN, TASK and LAK its carriers are neither clearly free nor clearly bound. In HSE06, r²SCAN, TASK and LAK a band edge isn't well defined.", "r²SCAN+rVV10": -3.3}]}, {"quantity": "the strain along c over the dopants' density, in Å³", "methods_and_checks": [{"for": ["2.08% of the Hf sites (3.1×10²⁰ cm⁻³)", "4.17% of the Hf sites (6.2×10²⁰ cm⁻³)"], "about": "r²SCAN+rVV10 in VASP 6.6.1 (our patched build): the stress of an ordered supercell, relaxed at the undoped lattice, over the host's stiffness. Against measured lattices, for 17 dopants in Si, Ge, diamond, GaAs, GaSb and two oxides, the median error in the strain over the dopants' density was 0.25 Å³, or 9%, with every sign right, which passed our check. In those oxides, Nb's in SrTiO₃ was 1% too large, and Sn's in In₂O₃ 37% too small. It has no layered host."}, {"for": ["11.1% of the Hf sites (1.7×10²¹ cm⁻³)"], "about": "r²SCAN+rVV10 in VASP 6.6.1 (our patched build): the stress of an ordered supercell, relaxed at the undoped lattice, over the host's stiffness. Against measured lattices, for 17 dopants in Si, Ge, diamond, GaAs, GaSb and two oxides, the median error in the strain over the dopants' density was 0.25 Å³, or 9%, with every sign right, which passed our check. In those oxides, Nb's in SrTiO₃ was 1% too large, and Sn's in In₂O₃ 37% too small. It has no layered host. "}], "members": [{"member": "2.08% of the Hf sites (3.1×10²⁰ cm⁻³)", "note": "It lowers its site's symmetry to the point group 2/m. Another site or form lies close, and the other methods might prefer it. In r²SCAN, TASK and LAK it has a moment. In r²SCAN, TASK and LAK other states lie between the host's edges, so the cell's own gap is narrower.", "r²SCAN+rVV10": -0.18}, {"member": "4.17% of the Hf sites (6.2×10²⁰ cm⁻³)", "note": "It lowers its site's symmetry to the point group 2/m. Another site or form lies close, and the other methods might prefer it. In r²SCAN, TASK and LAK it has a moment. In r²SCAN, TASK and LAK a band edge isn't well defined.", "r²SCAN+rVV10": -0.13}, {"member": "11.1% of the Hf sites (1.7×10²¹ cm⁻³)", "note": "In HSE06, r²SCAN, TASK and LAK it has a moment. In HSE06, r²SCAN, TASK and LAK its carriers are neither clearly free nor clearly bound. In HSE06, r²SCAN, TASK and LAK a band edge isn't well defined.", "r²SCAN+rVV10": -0.3}]}]}